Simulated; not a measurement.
{"formula": "HfCoB3", "space_group": "Cmcm", "property": "Bader charges", "method": {"name": "r²SCAN, with Bader's analysis of the density", "program": "our DFT code", "known_error": "In our tests on over 100 crystals, our DFT code's and VASP's mean charges of an element differed by 0.01 e in the median, and by about 0.3 e at most, in perchlorates, where our DFT code's match a calculation with all the electrons."}, "notes": ["Sites are numbered by element in the order of the structure's list, and are given only where an element's atoms differ by 0.05 e or more.", "A Bader charge is not an oxidation state: in a salt it's usually smaller, and in an alloy it also counts how the atoms share the space.", "Our own script averages the atoms' charges, and gives any maximum of the density on a bond between two like atoms of a non-metal or metalloid to those atoms.", "Electrons between the atoms, as in an electride, count as an atom's unless the density has a maximum there.", "The values leave out spin–orbit coupling.", "The remaining notes are on the crystal's structure and ground state.", "r²SCAN puts the magnetic metals Cr, Fe and Co too low in energy beside many of their compounds, so one that has been made can seem unstable, most of all where that element is among its competing phases."], "values": {"mean_charges_e": {"Hf": 1.76, "Co": 0.2, "B": -0.65}, "charges_of_unlike_sites_e": {"B1": -0.68, "B2": -0.91, "B3": -0.36}, "mean_basin_volumes_Å3": {"Hf": 10.7, "Co": 10.1, "B": 8.2}}, "structure": {"cell": {"a": 3.299, "b": 17.771, "c": 3.098}, "sites": [["Hf", "4c", 0, 0.0778, 0.25], ["Co", "4c", 0, 0.7939, 0.25], ["B", "4c", 0, 0.3683, 0.25], ["B", "4c", 0, 0.4745, 0.25], ["B", "4c", 0, 0.6826, 0.25]], "relaxed_in": "r²SCAN", "starting_structure": "a calculated one from the Alexandria database"}, "ground_state": {"method": "r²SCAN", "program": "our DFT code", "energy_above_hull_meV_per_atom": 94, "magnetic_order": "none"}, "run_times": {"this_property": ["Our DFT code, r²SCAN single point with Bader charges (10 atoms, 960 k-points): 34 s on 4 vCPUs (AMD EPYC)."]}}